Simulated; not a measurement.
{"formula": "PdRhSe3", "space_group": "R-3", "property": "Bader charges", "method": {"name": "r²SCAN, with Bader's analysis of the density", "program": "our DFT code", "known_error": "In our tests on over 100 crystals, our DFT code's and VASP's mean charges of an element differed by 0.01 e in the median, and by about 0.3 e at most, in perchlorates, where our DFT code's match a calculation with all the electrons."}, "notes": ["A Bader charge is not an oxidation state: in a salt it's usually smaller, and in an alloy it also counts how the atoms share the space.", "Our own script averages the atoms' charges, and gives any maximum of the density on a bond between two like atoms of a non-metal or metalloid to those atoms.", "Electrons between the atoms, as in an electride, count as an atom's unless the density has a maximum there."], "values": {"mean_charges_e": {"Pd": 0.29, "Rh": 0.32, "Se": -0.2}, "mean_basin_volumes_Å3": {"Pd": 16.5, "Rh": 15.8, "Se": 22.2}}, "structure": {"cell": {"a": 6.391, "c": 16.773}, "sites": [["Pd", "6c", 0, 0, 0.1501], ["Rh", "6c", 0, 0, 0.3476], ["Se", "18f", 0.006, 0.3054, 0.252]], "relaxed_in": "r²SCAN", "starting_structure": "a calculated one from the Alexandria database"}, "ground_state": {"method": "r²SCAN", "program": "our DFT code", "energy_above_hull_meV_per_atom": 81, "magnetic_order": "none"}, "run_times": {"this_property": ["Our DFT code, r²SCAN single point with Bader charges (10 atoms, 448 k-points): 13 s on 16 vCPUs (AMD EPYC)."]}}